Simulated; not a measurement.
{"series": "Permittivity and gap: Ruddlesden–Popper A₅Sn₄O₁₃, stress-free", "what_changes": "A", "about": "These values are gathered from the members' own records, and the series may have further members that aren't given here. A pair of members is compared in the methods that have both. The methods disagree on it if two put it in opposite orders, each by more than any stated margin, and it's otherwise too close to tell if one is within that margin. Signs are counted likewise. A percentage is null where the mean size is within the margin. Agreement between methods doesn't show that they're right.", "quantities": [{"quantity": "1000 over the mean static permittivity", "methods_and_checks": ["DFT in VASP at 0 K, in small ordered cells, from structures that the learned potential PET-MAD proposed. Each functional has its own relaxations. A ferroelectric cell's permittivity is that of one frozen domain. So a dopant or strain that makes it more polar can lower it here, and yet raise it at room temperature, by bringing the Curie point nearer. No such permittivity has a check against measurements. Of the checks against measurements that bear on such cells, r²SCAN+rVV10 passed 2 and missed none, as the members' records say."], "members": [{"member": "Ba", "note": "Its own record lists a doubt.", "r²SCAN+rVV10": 57.2, "PBEsol": 48.1, "LDA": 51.6}, {"member": "Ca", "note": "By formal charges, its ions' shifts give a polarisation in µC/cm² of 6.4 in r²SCAN+rVV10, 6.8 in PBEsol and 7 in the LDA.", "r²SCAN+rVV10": 68.6, "PBEsol": 61.7, "LDA": 65.6}, {"member": "Sr", "note": "By formal charges, its ions' shifts give a polarisation in µC/cm² of 1.4 in r²SCAN+rVV10, 2.3 in PBEsol and 2.3 in the LDA.", "r²SCAN+rVV10": 63.2, "PBEsol": 60.7, "LDA": 64.4}], "agreement": {"margin": 0.6, "all methods": {"on_each_member's_sign": {"agree": 3, "disagree": 0}, "on_each_pair's_order": {"agree": 3, "disagree": 0}}, "PBEsol against r²SCAN+rVV10": {"on_each_member's_sign": {"agree": 3, "disagree": 0}, "on_each_pair's_order": {"agree": 3, "disagree": 0}, "mean_difference": -6.17, "mean_absolute_difference_as_percent_of_the_mean_size": 9.8, "mean_absolute_difference_in_changes_between_members_as_percent_of_their_mean_size": 57.9}, "LDA against r²SCAN+rVV10": {"on_each_member's_sign": {"agree": 3, "disagree": 0}, "on_each_pair's_order": {"agree": 3, "disagree": 0}, "mean_difference": -2.47, "mean_absolute_difference_as_percent_of_the_mean_size": 5.2, "mean_absolute_difference_in_changes_between_members_as_percent_of_their_mean_size": 59.6}}}, {"quantity": "the permittivity between fields of ±1 MV/cm along the most polarisable axis", "methods_and_checks": ["DFT in VASP at 0 K, in small ordered cells, from structures that the learned potential PET-MAD proposed. Each functional has its own relaxations. For such cells it has no check against measurements."], "members": [{"member": "Ba", "note": "Its own record lists a doubt.", "r²SCAN+rVV10": 18.4, "PBEsol": 22.2, "LDA": 20.6}, {"member": "Ca", "r²SCAN+rVV10": 15.9, "PBEsol": 18.5, "LDA": 17.5}, {"member": "Sr", "r²SCAN+rVV10": 16.8, "PBEsol": 17.2, "LDA": 16.2}], "agreement": {"margin": 0.6, "all methods": {"on_each_member's_sign": {"agree": 3, "disagree": 0}, "on_each_pair's_order": {"agree": 2, "disagree": 1}}, "PBEsol against r²SCAN+rVV10": {"on_each_member's_sign": {"agree": 3, "disagree": 0}, "on_each_pair's_order": {"agree": 2, "disagree": 1}, "mean_difference": 2.27, "mean_absolute_difference_as_percent_of_the_mean_size": 13.3, "mean_absolute_difference_in_changes_between_members_as_percent_of_their_mean_size": 136.0}, "LDA against r²SCAN+rVV10": {"on_each_member's_sign": {"agree": 3, "disagree": 0}, "on_each_pair's_order": {"agree": 2, "disagree": 1}, "mean_difference": 1.07, "mean_absolute_difference_as_percent_of_the_mean_size": 8.6, "mean_absolute_difference_in_changes_between_members_as_percent_of_their_mean_size": 112.0}}}, {"quantity": "the gap, in eV", "methods_and_checks": ["DFT in VASP at 0 K, in small ordered cells, from structures that the learned potential PET-MAD proposed. Each functional has its own relaxations, but for the hybrids and any G₀W₀, which are on the r²SCAN+rVV10 structures. Of the checks against measurements that bear on such cells, HSE06 passed 1 and missed none, as the members' records say."], "members": [{"member": "Ba", "note": "Its own record lists a doubt.", "r²SCAN+rVV10": 2.04, "PBEsol": 1.31, "LDA": 1.6, "HSE06": 3.02, "dielectric-dependent hybrid": 3.36}, {"member": "Ca", "r²SCAN+rVV10": 3.36, "PBEsol": 2.64, "LDA": 2.9, "HSE06": 4.35, "dielectric-dependent hybrid": 4.95}, {"member": "Sr", "r²SCAN+rVV10": 2.89, "PBEsol": 2.18, "LDA": 2.45, "HSE06": 3.86, "dielectric-dependent hybrid": 4.43}], "agreement": {"margin": 0.02, "all methods": {"on_each_member's_sign": {"agree": 3, "disagree": 0}, "on_each_pair's_order": {"agree": 3, "disagree": 0}}, "PBEsol against r²SCAN+rVV10": {"on_each_member's_sign": {"agree": 3, "disagree": 0}, "on_each_pair's_order": {"agree": 3, "disagree": 0}, "mean_difference": -0.72, "mean_absolute_difference_as_percent_of_the_mean_size": 26.1, "mean_absolute_difference_in_changes_between_members_as_percent_of_their_mean_size": 1.5}, "LDA against r²SCAN+rVV10": {"on_each_member's_sign": {"agree": 3, "disagree": 0}, "on_each_pair's_order": {"agree": 3, "disagree": 0}, "mean_difference": -0.447, "mean_absolute_difference_as_percent_of_the_mean_size": 16.2, "mean_absolute_difference_in_changes_between_members_as_percent_of_their_mean_size": 1.5}, "HSE06 against r²SCAN+rVV10": {"on_each_member's_sign": {"agree": 3, "disagree": 0}, "on_each_pair's_order": {"agree": 3, "disagree": 0}, "mean_difference": 0.98, "mean_absolute_difference_as_percent_of_the_mean_size": 35.5, "mean_absolute_difference_in_changes_between_members_as_percent_of_their_mean_size": 1.5}, "dielectric-dependent hybrid against r²SCAN+rVV10": {"on_each_member's_sign": {"agree": 3, "disagree": 0}, "on_each_pair's_order": {"agree": 3, "disagree": 0}, "mean_difference": 1.48, "mean_absolute_difference_as_percent_of_the_mean_size": 53.7, "mean_absolute_difference_in_changes_between_members_as_percent_of_their_mean_size": 20.5}}}]}